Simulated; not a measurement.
{"formula": "ZrNi", "space_group": "Cmcm", "property": "sound speeds, the Debye temperature, and rough estimates of the thermal conductivity", "method": {"name": "Christoffel's equation for sound, starting from the crystal as relaxed in vdW-DF-cx", "program": "VASP 6.6.1", "run_in": "vdW-DF-cx", "by_quantity": ["Debye temperature, longitudinal speed of sound, transverse speed of sound: vdW-DF-cx, from the elastic constants"], "in_general": "The elastic constants, from strained cells in the ground state's own method, give the speeds and the Debye temperature. Cahill's model gives the conductivity of a glass, and Slack's formula a rough one for the crystal, with no scattering calculated and the anharmonicity guessed from Poisson's ratio. In our test on 51 measured crystals, with r²SCAN's elastic constants, Slack's was typically off by a factor of 2.6, either way. The ground state's own program gives the stresses. Our own scripts fit the elastic constants to them, and apply the published formulas."}, "structure": {"cell": {"a": 3.267, "b": 9.887, "c": 4.023}, "sites": [["Zr", "4c", 0, 0.1391, 0.25], ["Ni", "4c", 0, 0.4166, 0.25]], "relaxed_in": "vdW-DF-cx", "starting_structure": "a measured one from the Crystallography Open Database"}, "values": {"longitudinal_sound_speed_of_a_polycrystal_in_km/s": 5.15, "shear_sound_speed_of_a_polycrystal_in_km/s": 2.26, "Debye_mean_of_the_sound_speeds_in_km/s": 2.5, "highest_sound_speed_in_any_direction_in_km/s": 5.77, "lowest_sound_speed_in_any_direction_in_km/s": 1.16, "acoustic_impedance_of_a_polycrystal_in_MRayl": 39.5, "Debye_temperature_from_the_elastic_constants_in_K": 294, "least_lattice_thermal_conductivity_at_300_K_by_Cahill's_model_in_W/(m_K)": 0.76, "lattice_thermal_conductivity_at_300_K_by_Slack's_formula_in_W/(m_K)": null}, "notes_on_the_results": {"notes": ["Sound, from the elastic constants by VASP's vdW-DF-cx: in a polycrystal 5.15 km/s lengthwise and 2.26 in shear, from a bulk modulus of 151 GPa, a shear modulus of 39.2 GPa and a density of 7.66 g/cm³. Its acoustic impedance is 39.5 MRayl.", "The three waves' speeds in km/s are 5.01, 3.00 and 1.16 along a; 5.27, 3.34 and 1.16 along b; 5.28, 3.34 and 3.00 along c. Over all directions they range from 1.16 to 5.77.", "Debye temperature: 294 K, from a mean speed of 2.50 km/s, which is over the single crystal's directions and weights the slowest waves most.", "Cahill's model gives 0.76 W/(m K) at 300 K for the conductivity that its lattice would have as a glass, which is roughly the least that it could have.", "In vdW-DF-cx it is a metal, whose electrons carry and scatter heat, so Slack's estimate is left out."]}, "run_times": {"this_calculation": ["The learned potential PET-OMat, finite-difference Hessian to precondition DFT's relaxation, 6 runs (4 atoms): 10 to 12 s each on 4 vCPUs (Intel Xeon), summing to 68 s.", "VASP, vdW-DF-cx relaxation in a fixed cell for the elastic constants, 6 runs (4 atoms, 9,522 k-points): from 53 min (2 steps) to 96 min (3 steps) on 16 vCPUs, summing to 7.9 h.", "Together these used 126 vCPU-hours."]}}